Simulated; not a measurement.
{"formula": "C17H13BF2N2O", "space_group": "P-1", "property": "Bader charges", "method": {"name": "r²SCAN+rVV10, with Bader's analysis of the density", "program": "our DFT code", "known_error": "In our tests on over 100 crystals, our DFT code's and VASP's mean charges of an element differed by 0.01 e in the median, and by about 0.3 e at most, in perchlorates, where our DFT code's match a calculation with all the electrons."}, "notes": ["Sites are numbered by element in the order of the structure's list, and are given only where an element's atoms differ by 0.05 e or more.", "A Bader charge is not an oxidation state: in a salt it's usually smaller, and in an alloy it also counts how the atoms share the space.", "Our own script averages the atoms' charges, and gives any maximum of the density on a bond between two like atoms of a non-metal or metalloid to those atoms."], "caution": "The crystal's structure or ground state is in some doubt; see the notes after the results.", "values": {"mean_charges_e": {"C": 0.15, "H": 0.07, "B": 2.45, "O": -1.36, "N": -1.39, "F": -0.86}, "charges_of_unlike_sites_e": {"C1": -0.02, "C2": -0.02, "C3": -0.04, "C4": -0.02, "C5": -0.02, "C6": 0.62, "C7": -0.04, "C8": 0.0, "C9": 0.02, "C10": 0.0, "C11": 0.42, "C12": 0.49, "C13": -0.02, "C14": 0.52, "C15": -0.01, "C16": 0.69, "C17": -0.06, "N1": -1.52, "N2": -1.27}, "mean_basin_volumes_Å3": {"C": 10.2, "H": 6.1, "B": 1.1, "O": 14.1, "N": 14.0, "F": 15.5}}, "structure": {"cell": {"a": 6.969, "b": 9.918, "c": 10.313, "alpha": 86.18, "beta": 70.38, "gamma": 86.04}, "sites": [["C", "2i", 0.1124, 0.2153, 0.4571], ["C", "2i", 0.1368, 0.1164, 0.3633], ["C", "2i", 0.1497, 0.3489, 0.4106], ["C", "2i", 0.1963, 0.15, 0.2217], ["C", "2i", 0.2112, 0.3838, 0.2701], ["C", "2i", 0.2181, 0.0427, 0.126], ["C", "2i", 0.2342, 0.2852, 0.1761], ["C", "2i", 0.2468, 0.5863, 0.9184], ["C", "2i", 0.2667, 0.0626, 0.9858], ["C", "2i", 0.2659, 0.4863, 0.8279], ["C", "2i", 0.2698, 0.7216, 0.8685], ["C", "2i", 0.2853, 0.9543, 0.8997], ["C", "2i", 0.3067, 0.5164, 0.6867], ["C", "2i", 0.3125, 0.7526, 0.7258], ["C", "2i", 0.3284, 0.6484, 0.6364], ["C", "2i", 0.3397, 0.9782, 0.7519], ["C", "2i", 0.3953, 0.1155, 0.6877], ["H", "2i", 0.0652, 0.1885, 0.5666], ["H", "2i", 0.1119, 0.0118, 0.398], ["H", "2i", 0.1321, 0.4262, 0.4838], ["H", "2i", 0.2134, 0.5609, 0.0269], ["H", "2i", 0.2433, 0.4877, 0.2343], ["H", "2i", 0.2467, 0.3824, 0.8665], ["H", "2i", 0.2656, 0.1883, 0.7216], ["H", "2i", 0.2865, 0.3132, 0.067], ["H", "2i", 0.2941, 0.1626, 0.9385], ["H", "2i", 0.3201, 0.4353, 0.6184], ["H", "2i", 0.3588, 0.6764, 0.5282], ["H", "2i", 0.4455, 0.1099, 0.5761], ["H", "2i", 0.4816, 0.848, 0.2826], ["B", "2i", 0.2134, 0.7951, 0.112], ["O", "2i", 0.187, 0.9203, 0.1845], ["N", "2i", 0.2545, 0.8264, 0.9535], ["N", "2i", 0.3475, 0.8811, 0.671], ["F", "2i", 0.0368, 0.7247, 0.1694], ["F", "2i", 0.3788, 0.7176, 0.1284]], "relaxed_in": "r²SCAN+rVV10", "starting_structure": "a measured one from the Crystallography Open Database"}, "ground_state": {"method": "r²SCAN+rVV10", "program": "our DFT code", "energy_above_hull_meV_per_atom": 190, "magnetic_order": "none"}, "notes_on_the_results": {"notes": ["The basins leave out 2% of the cell, where the density is under 0.001 electrons per bohr³.", "The remaining notes are on the crystal's structure and ground state.", "In our tests on crystals of molecules, so narrow a gap in r²SCAN+rVV10 was typically 25 to 40% narrower than HSE06's, which may itself be too narrow."]}, "run_times": {"this_property": ["Our DFT code, r²SCAN+rVV10 single point with Bader charges (72 atoms, 60 k-points): 75 s on 16 vCPUs (Intel Xeon)."]}}